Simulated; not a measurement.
{"material": "amorphous Zn₅₇Ga₄₃ oxide", "family": "amorphous oxide semiconductors", "design": {"base": "Zn", "second": "Ga", "second_percent": 43, "third": null, "third_percent": 0, "fourth": null, "fourth_percent": 0}, "nominal_atomic_percent": {"Ga": 19.41, "O": 54.85, "Zn": 25.73}, "method": "One cell of this glass, which learned potentials quenched from the melt and DFT then relaxed. One cell's values scatter about the glass's. Springs kept the hot anions from pairing. So fast a quench leaves more disorder than a real glass has, and the composition may really crystallise or unmix. VASP then calculated the cells in r²SCAN+rVV10 at one k-point, without spin. A cell counts as relaxed if no force is over 0.15 eV/Å. A learned potential proposes how the ions follow a strain or a field, and directions in which it slides are pinned. That can leave one cell's modulus a fifth too high. The moduli are Voigt's averages, an upper bound. Neighbours are counted within 1.32 times the cation's usual distance to its three nearest anions, and their means are over the cations. The mean bond length averages each kind of bond's median. The formation energy is from the elements' crystals and molecules, whose runs had their own cutoff and k-meshes, with no correction. The electrons' responses are plain r²SCAN's. ε∞ is from our DFT code, by perturbation theory on a 3×3×3 mesh, with the cells as VASP had relaxed them. The ions' part of κ is VASP's, with Born charges from a finite field at one k-point. The spectrum is VASP's, of independent electrons on a 3×3×3 mesh, with the empty bands raised by HSE06's shift. Tauc's line is fitted where α is 30,000 to 200,000 per cm, and no gap is given where it ends well below the cells' lowest transitions. The index is at 633 nm, from our DFT code's ε∞, with that spectrum's dispersion.", "check_against_measurements": {"summary": "Against measurements on dense films and bulk glasses of oxides and oxynitrides, this method's mean error, and its root-mean-square error in a change, were: density 1% low and 5% (45 cases); Young's modulus 18% low and 21% (29 cases); index 1% high and 3% (34 cases); dielectric constant κ 3% low and 37% (76 cases); Tauc gap 13% low and 23% (31 cases, and 1 with no value). Over amorphous materials of all sorts, they were 1% high and 2% for 50 bond lengths, and 1% high and 13% for 53 coordination numbers. No formation energy or thermal conductivity was compared. Those cases had ε∞ from VASP's finite field at one k-point, so the index and κ with our DFT code's ε∞ haven't been compared with measurements.", "properties": {"density": {"bar": "met", "least_change_taken_as_resolved": "12%"}, "Young's modulus": {"bar": "missed, with an error in a change of 21% (23% among films), against a bar of 11% and 64% for predicting no change", "least_change_taken_as_resolved": "26%"}, "refractive index": {"bar": "missed, with an error in a change of 4.1% among films, against a bar of 3.5% and 19% for predicting no change", "least_change_taken_as_resolved": "7%"}, "dielectric constant κ": {"bar": "missed, with an error in a change of 37% (45% among films), against a bar of 15% and 90% for predicting no change", "least_change_taken_as_resolved": "57%"}, "mean bond length": {"bar": "missed, with an error in a change of 2.7% among films, against a bar of 2% and 22% for predicting no change", "least_change_taken_as_resolved": "4%"}, "mean coordination number": {"bar": "missed, with an error in a change of 13% (15% among films), against a bar of 10% and 69% for predicting no change", "least_change_taken_as_resolved": "17%"}}}, "atoms_in_the_cell": {"Ga": 20, "O": 56, "Zn": 26}, "density_g_per_cm3": 5.486, "youngs_modulus_gpa": 102.874, "mean_coordination": 4.348, "mean_bond_length_angstrom": 1.939, "formation_energy_ev_per_atom": -1.791, "static_dielectric_constant": 12.704, "refractive_index": 2.018, "bulk_modulus_gpa": 100.181, "shear_modulus_gpa": 38.708, "electronic_dielectric_constant": 3.909, "hse06_gap_between_levels_at_gamma_ev": 2.758, "failures": [], "structure_from_the_learned_potential": {"cubic_cell_side_angstrom": 10.689, "positions_angstrom": {"Ga": [[6.995, 9.228, 1.951], [1.278, 9.794, 4.046], [10.36, 1.005, 0.534], [1.878, 7.032, 3.55], [0.323, 5.612, 0.989], [8.143, 2.241, 8.853], [10.562, 1.475, 3.805], [5.512, 0.762, 0.447], [4.24, 6.42, 5.602], [7.846, 1.65, 2.45], [5.706, 0.376, 7.965], [3.014, 6.962, 0.405], [6.177, 0.801, 4.519], [2.393, 5.382, 7.98], [2.263, 2.961, 0.861], [2.668, 3.997, 4.22], [4.479, 3.252, 6.377], [9.889, 5.535, 7.262], [8.736, 0.559, 6.51], [4.255, 8.92, 3.359]], "O": [[7.846, 8.062, 8.795], [8.105, 8.322, 5.435], [6.896, 0.258, 6.161], [5.61, 5.9, 8.92], [2.87, 6.684, 6.787], [1.757, 9.075, 8.394], [6.811, 10.093, 0.385], [3.258, 8.728, 0.087], [2.549, 9.174, 2.792], [5.58, 8.182, 2.367], [1.522, 1.202, 0.645], [4.317, 0.364, 1.796], [0.721, 4.476, 7.648], [0.917, 4.052, 0.211], [9.893, 5.232, 2.384], [7.478, 2.47, 4.071], [6.67, 3.233, 9.25], [1.664, 6.7, 1.72], [4.436, 1.472, 7.116], [4.275, 4.675, 4.952], [3.712, 3.0, 10.457], [8.415, 8.113, 2.299], [7.205, 0.007, 3.129], [10.174, 7.005, 0.003], [1.504, 5.364, 4.319], [6.641, 2.174, 1.167], [7.317, 5.665, 0.688], [2.131, 6.286, 9.569], [9.569, 2.225, 10.019], [2.659, 2.765, 5.619], [4.252, 5.725, 0.851], [9.873, 10.035, 10.656], [10.578, 7.223, 7.469], [3.674, 7.255, 4.072], [8.964, 2.306, 7.166], [6.743, 5.575, 3.498], [1.395, 1.788, 8.165], [5.866, 7.031, 6.161], [4.553, 0.513, 9.545], [1.639, 0.953, 3.671], [8.627, 5.119, 8.494], [9.674, 10.136, 7.607], [7.368, 0.579, 8.697], [2.832, 3.283, 2.565], [0.803, 8.027, 4.666], [10.55, 9.73, 2.787], [1.854, 10.138, 5.888], [9.02, 5.263, 5.607], [5.145, 9.273, 7.744], [10.466, 2.984, 4.883], [4.865, 10.014, 4.72], [6.344, 3.764, 6.286], [9.654, 1.717, 2.156], [9.574, 0.323, 4.882], [4.867, 2.081, 4.381], [3.656, 4.033, 7.93]], "Zn": [[9.174, 9.179, 4.053], [7.467, 6.468, 5.113], [4.523, 4.651, 9.864], [10.085, 8.621, 1.283], [6.744, 4.723, 7.924], [6.168, 8.99, 5.889], [0.855, 10.649, 7.705], [3.295, 2.03, 8.811], [10.358, 4.801, 4.162], [5.966, 7.6, 8.303], [8.264, 6.16, 2.323], [3.58, 9.365, 8.997], [3.484, 1.512, 3.067], [5.647, 6.26, 1.97], [6.034, 3.876, 4.191], [1.557, 8.157, 6.521], [0.351, 3.191, 9.21], [8.348, 3.333, 5.636], [2.61, 10.256, 1.106], [0.911, 2.777, 6.487], [9.009, 8.358, 7.188], [6.962, 3.876, 0.327], [8.31, 6.483, 9.879], [3.258, 0.714, 5.703], [8.231, 9.802, 9.648], [0.703, 7.705, 9.273]]}}, "structure_relaxed_by_dft": {"cubic_cell_side_angstrom": 10.649, "positions_angstrom": {"Ga": [[7.009, 9.172, 1.934], [1.241, 9.772, 4.04], [10.332, 0.988, 0.533], [1.882, 7.053, 3.524], [0.308, 5.569, 0.964], [8.098, 2.281, 8.835], [10.54, 1.485, 3.789], [5.493, 0.726, 0.453], [4.218, 6.424, 5.566], [7.837, 1.628, 2.438], [5.691, 0.374, 7.931], [2.994, 6.914, 0.399], [6.177, 0.819, 4.506], [2.38, 5.369, 7.95], [2.277, 2.946, 0.846], [2.655, 3.987, 4.206], [4.461, 3.242, 6.348], [9.846, 5.509, 7.243], [8.709, 0.57, 6.519], [4.242, 8.973, 3.26]], "O": [[7.809, 8.028, 8.746], [8.046, 8.316, 5.396], [6.874, 0.267, 6.151], [5.588, 5.892, 8.899], [2.848, 6.68, 6.759], [1.738, 9.045, 8.396], [6.843, 10.058, 0.374], [3.298, 8.678, 0.103], [2.484, 9.116, 2.763], [5.575, 8.147, 2.337], [1.539, 1.182, 0.638], [4.329, 0.257, 1.845], [0.718, 4.453, 7.608], [0.929, 4.021, 0.185], [9.844, 5.135, 2.352], [7.474, 2.448, 4.062], [6.592, 3.236, 9.235], [1.619, 6.694, 1.7], [4.419, 1.463, 7.087], [4.262, 4.673, 4.937], [3.755, 2.93, 10.438], [8.422, 8.057, 2.32], [7.223, 10.625, 3.137], [10.099, 6.967, 0.001], [1.511, 5.379, 4.307], [6.592, 2.149, 1.188], [7.256, 5.649, 0.702], [2.082, 6.264, 9.538], [9.518, 2.223, 10.008], [2.649, 2.745, 5.599], [4.209, 5.65, 0.861], [9.896, 9.965, 10.592], [10.532, 7.202, 7.439], [3.681, 7.285, 4.04], [8.962, 2.325, 7.159], [6.714, 5.547, 3.488], [1.387, 1.776, 8.139], [5.851, 6.998, 6.157], [4.531, 0.475, 9.519], [1.67, 0.963, 3.677], [8.595, 5.058, 8.486], [9.619, 10.084, 7.625], [7.347, 0.604, 8.671], [2.84, 3.278, 2.548], [0.736, 8.003, 4.635], [10.492, 9.766, 2.751], [1.832, 10.089, 5.88], [8.976, 5.262, 5.584], [5.109, 9.241, 7.686], [10.426, 2.999, 4.862], [4.829, 10.015, 4.69], [6.335, 3.73, 6.266], [9.642, 1.74, 2.14], [9.593, 0.323, 4.909], [4.868, 2.105, 4.342], [3.645, 4.019, 7.917]], "Zn": [[9.121, 9.176, 4.026], [7.43, 6.458, 5.088], [4.529, 4.598, 9.82], [10.079, 8.57, 1.289], [6.705, 4.718, 7.881], [6.113, 8.961, 5.845], [0.842, 10.606, 7.702], [3.288, 2.007, 8.776], [10.328, 4.832, 4.154], [5.932, 7.586, 8.261], [8.241, 6.11, 2.325], [3.565, 9.322, 8.964], [3.499, 1.507, 3.039], [5.602, 6.232, 1.965], [6.015, 3.859, 4.161], [1.53, 8.137, 6.498], [0.331, 3.174, 9.16], [8.34, 3.329, 5.609], [2.567, 10.198, 1.077], [0.901, 2.758, 6.462], [8.957, 8.316, 7.131], [6.902, 3.854, 0.366], [8.232, 6.454, 9.848], [3.249, 0.689, 5.677], [8.261, 9.775, 9.563], [0.658, 7.695, 9.249]]}}, "run_times": ["r²SCAN response to a field in our DFT code, 4 runs (102 to 104 atoms): 26 to 31 s each on one H100."]}